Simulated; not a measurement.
{"material": "AlN with La on 25% of the cation sites, with the dopants filling adjacent basal planes in turn, stress-free", "wanted": "its permittivity, stiffness and piezoelectric constants", "series": ["AlN with 12 La on cation sites, in a cell of 48 formula units, stress-free: the dopants' arrangement changes", "AlN with 12 X on cation sites, in a cell of 48 formula units, with the dopants filling adjacent basal planes in turn, stress-free: the element X changes", "AlN with n La on cation sites, in a cell of 48 formula units, with the dopants filling adjacent basal planes in turn, stress-free: the number n changes"], "method": "Plane-wave PAW DFT in our DFT code, at 0 K, in a neutral periodic cell of 48 formula units, Al36La12N48, with a smooth cutoff centred at 570 eV (510 in HSE06). Structures were searched with the learned potential PET-MAD, and relaxed on the forces of r²SCAN+rVV10. The cell's a and c are relaxed, and it keeps its hexagonal shape. Values in r²SCAN, PBEsol, LDA and HSE06 are each relaxed again in that functional, on its own lattice. Gaps are between the last filled and the first empty level on four k-points that include Γ, after a search for lower electronic states. Optical permittivities and Born charges are by perturbation theory, on k-points that our DFT code refines. The ions' harmonic response, the stiffness and the Berry phases are by finite differences on the k-point (¼, ¼, ¼), and in HSE06 on those four points.", "definitions": "Permittivities are relative and at fixed strain, stiffnesses are at fixed field, and piezoelectric constants are the proper ones. All are those of one domain, with no part from moving walls, hopping defects or a change of phase. Axis 3 is c, from a cation to the anion that it bonds along c, and the tensors are averaged about it. d33f = e33/C33 and e31f = e31 − e33·C13/C33 are a clamped film's, kt² = e33²/(e33² + ε₀·ε33·C33), and the sound speed is the longitudinal one at open circuit. The effective polar frequency is that at which one vibration with all the Born charges' strength would give the ions' part of the permittivity. The shifts are means along axis 3, for a field or a strain along it, and linearity is tested only there. Coordinations are Hoppe's effective ones.", "known_errors": ["Mean errors of r²SCAN+rVV10 against measurements at room temperature, with marks that were set beforehand: undoped wurtzites' stiffness, 5% on 15 values (mark 10%); undoped wurtzites' piezoelectric constants, 17% on 6 values (mark 20%); undoped wurtzites' static permittivity, 8% on 5 values (mark 15%); AlScN's stiffness, 5% on 14 values (mark 10%) and 8% on 6 changes with doping (mark 50%); AlScN's piezoelectric constants e, 10% on 11 values (mark 20%) and 22% on 2 changes with doping (mark 50%); AlScN's piezoelectric constants d, 13% on 7 values (mark 30%); d33 in wurtzite alloys other than AlScN, 57% on 4 values (mark 30%), which misses; their gain in d33, 37% on 6 changes with doping (mark 50%); AlN alloys' coupling, 36% on 7 values (mark 30%) and 65% on 2 changes with doping (mark 50%), which misses; AlN alloys' sound speed, 6% on 5 values (mark 7%) and 20% on 3 changes with doping (mark 50%); AlN alloys' static permittivity, 19% on 8 values (mark 20%); wurtzites' optical permittivity, 12% on 11 values (mark 10%) and 37% on 5 changes with doping (mark 50%), which misses.", "For AlN and its alloys alone, the sizes were off by these amounts: static permittivity −35 to +15% (9 values); constants e −13 to +24% (14 values); constants d −22 to +28% (9 values); coupling −4 to +94% (7 values); stiffness −16 to +14% (19 values); optical permittivity −6 to −3% (3 values).", "Most alloys' measured values are films' or resonators', and laboratories differ by up to about half, so that error may not all be the method's. Strained films, GaN's piezoelectric constants and hosts other than AlN, GaN and ZnO weren't checked against measurements.", "Against denser k-meshes, in three alloys, the semilocal permittivities, stiffnesses and e33 moved by 0.2% at most, and the shears' e by under 2%.", "In 8 polar cells VASP, along our DFT code's patterns of shifts, differed on average by 12.6% in the ions' part of ε33, 1.2% in e33 and 0.3% in C33.", "In 12 nitride alloys, the standard deviation between two or three quasi-random arrangements was 0 to 8% in e33, 1 to 12% in d33f and 0 to 5% in ε33."], "doubts": ["Some of these results are doubtful; see the notes after them."], "phases": {"wurtzite": {"static_permittivity_33": {"r²SCAN+rVV10": 13.82, "r²SCAN": 13.92, "PBEsol": 14.94, "LDA": 14.68, "HSE06": 13.2}, "static_permittivity_11": {"r²SCAN+rVV10": 14.38, "r²SCAN": 14.36, "PBEsol": 15.07, "LDA": 15.02, "HSE06": 13.41}, "optical_permittivity_33": {"r²SCAN+rVV10": 5.63, "r²SCAN": 5.59, "PBEsol": 6.23, "LDA": 6.18, "HSE06": 5.21}, "optical_permittivity_11": {"r²SCAN+rVV10": 6.8, "r²SCAN": 6.71, "PBEsol": 7.63, "LDA": 7.72, "HSE06": 6.07}, "gap_eV": {"r²SCAN+rVV10": 1.37, "r²SCAN": 1.41, "PBEsol": 0.95, "LDA": 0.92, "HSE06": 2.15}, "lattice_constants_A": {"r²SCAN+rVV10": [3.262, 5.474], "r²SCAN": [3.269, 5.481], "PBEsol": [3.266, 5.46], "LDA": [3.237, 5.427], "HSE06": [3.273, 5.452]}, "no_value": {"r²SCAN+rVV10": "It's unstable against some strain, so nothing that rests on its stiffness is given.", "r²SCAN": "It's unstable against some strain, so nothing that rests on its stiffness is given.", "PBEsol": "It's unstable against some strain, so nothing that rests on its stiffness is given.", "LDA": "It's unstable against some strain, so nothing that rests on its stiffness is given.", "HSE06": "It's unstable against some strain, so nothing that rests on its stiffness is given."}, "what_explains_them_in_r²SCAN+rVV10": {"c_over_a": 1.678, "mean_u": 0.3761, "least_and_most_buckling_of_a_column_A": [0.51, 0.85], "volume_per_cation_site_A3": 25.22, "density_g_per_cm3": 4.542, "by_element": {"La": {"coordination": 3.6, "bond_A": 2.25, "bader_charge_e": 1.61, "born_charge_11_33_e": [4.39, 2.73], "shift_against_N_pm_per_MV_per_cm": 0.43}, "Al": {"coordination": 4.0, "bond_A": 1.936, "bader_charge_e": 2.49, "born_charge_11_33_e": [2.54, 3.09], "shift_against_N_pm_per_MV_per_cm": 0.33}, "N": {"coordination": 3.6, "bond_A": 1.974, "bader_charge_e": -2.27, "born_charge_11_33_e": [-3.0, -3.0]}}, "largest_shear_stress_that_the_held_shape_leaves_GPa": 0.2, "effective_polar_frequency_11_33_per_cm": [479, 472], "ions'_part_of_the_permittivity_33": {"linear": 8.19, "between fields of ±1 MV/cm": 8.19}}}}, "changes": {"from": "AlN with La on 25% of the cation sites, stress-free", "the wurtzite phase's static permittivity along c": {"r²SCAN+rVV10": -1.44, "r²SCAN": -1.46, "PBEsol": -1.36, "LDA": -1.32, "HSE06": -1.68, "methods_agree_on_the_sign": "yes"}}, "r²SCAN+rVV10_structure_of_the_wurtzite_phase": {"cell_A": [[9.785, 0.0, 0.0], [0.0, 11.299, 0.0], [0.0, 0.0, 10.948]], "fractional_positions": {"La": "0.9994 0.0000 0.9987; 0.1661 0.2500 0.9987; 0.9994 0.5000 0.9987; 0.1661 0.7500 0.9987; 0.3327 0.0000 0.9987; 0.4994 0.2500 0.9987; 0.3327 0.5000 0.9987; 0.4994 0.7500 0.9987; 0.6661 0.0000 0.9987; 0.8327 0.2500 0.9987; 0.6661 0.5000 0.9987; 0.8327 0.7500 0.9987", "Al": "0.0004 0.1667 0.2814; 0.1670 0.4167 0.2814; 0.0002 0.0000 0.5003; 0.1669 0.2500 0.5004; 0.0000 0.1667 0.7195; 0.1667 0.4167 0.7195; 0.0004 0.6667 0.2814; 0.1670 0.9167 0.2814; 0.0002 0.5000 0.5003; 0.1669 0.7500 0.5004; 0.0000 0.6667 0.7195; 0.1667 0.9167 0.7195; 0.3337 0.1667 0.2814; 0.5004 0.4167 0.2814; 0.3336 0.0000 0.5003; 0.5002 0.2500 0.5003; 0.3333 0.1667 0.7195; 0.5000 0.4167 0.7195; 0.3337 0.6667 0.2814; 0.5004 0.9167 0.2814; 0.3336 0.5000 0.5003; 0.5002 0.7500 0.5003; 0.3333 0.6667 0.7195; 0.5000 0.9167 0.7195; 0.6670 0.1667 0.2814; 0.8337 0.4167 0.2814; 0.6669 0.0000 0.5004; 0.8336 0.2500 0.5003; 0.6667 0.1667 0.7195; 0.8333 0.4167 0.7195; 0.6670 0.6667 0.2814; 0.8337 0.9167 0.2814; 0.6669 0.5000 0.5004; 0.8336 0.7500 0.5003; 0.6667 0.6667 0.7195; 0.8333 0.9167 0.7195", "N": "0.0005 0.0000 0.2315; 0.1671 0.2500 0.2315; 0.0003 0.1666 0.4550; 0.1669 0.4166 0.4550; 0.0000 0.0000 0.6742; 0.1667 0.2500 0.6742; 0.9998 0.1667 0.8915; 0.1664 0.4167 0.8915; 0.0005 0.5000 0.2315; 0.1671 0.7500 0.2315; 0.0003 0.6666 0.4550; 0.1669 0.9166 0.4550; 0.0000 0.5000 0.6742; 0.1667 0.7500 0.6742; 0.9998 0.6667 0.8915; 0.1664 0.9167 0.8915; 0.3338 0.0000 0.2315; 0.5005 0.2500 0.2315; 0.3336 0.1666 0.4550; 0.5003 0.4166 0.4550; 0.3333 0.0000 0.6742; 0.5000 0.2500 0.6742; 0.3331 0.1667 0.8915; 0.4998 0.4167 0.8915; 0.3338 0.5000 0.2315; 0.5005 0.7500 0.2315; 0.3336 0.6666 0.4550; 0.5003 0.9166 0.4550; 0.3333 0.5000 0.6742; 0.5000 0.7500 0.6742; 0.3331 0.6667 0.8915; 0.4998 0.9167 0.8915; 0.6671 0.0000 0.2315; 0.8338 0.2500 0.2315; 0.6669 0.1666 0.4550; 0.8336 0.4166 0.4550; 0.6667 0.0000 0.6742; 0.8333 0.2500 0.6742; 0.6664 0.1667 0.8915; 0.8331 0.4167 0.8915; 0.6671 0.5000 0.2315; 0.8338 0.7500 0.2315; 0.6669 0.6666 0.4550; 0.8336 0.9166 0.4550; 0.6667 0.5000 0.6742; 0.8333 0.7500 0.6742; 0.6664 0.6667 0.8915; 0.8331 0.9167 0.8915"}}, "notes_on_the_results": {"doubts": ["In r²SCAN+rVV10, r²SCAN, PBEsol, LDA and HSE06 the wurtzite cell would deform if it were wholly free, so its permittivity is only that of a held cell."]}, "run_times": ["one phase's search with PET-MAD, and its r²SCAN+rVV10 relaxations in our DFT code, 2 runs (96 atoms): 296 to 365 s each on 8 vCPUs (Intel Xeon).", "r²SCAN+rVV10 relaxations and responses to fields and strains, for 1 phase, in our DFT code (96 atoms): 1,056 s on 16 vCPUs (AMD EPYC).", "the phases relaxed again in r²SCAN, in our DFT code, with steps from PET-MAD (96 atoms): 44 s on 8 vCPUs (AMD EPYC).", "r²SCAN relaxations and responses to fields and strains, for 1 phase, in our DFT code (96 atoms): 793 s on 16 vCPUs (AMD EPYC).", "the phases relaxed again in PBEsol, in our DFT code, with steps from PET-MAD (96 atoms): 33 s on 8 vCPUs (AMD EPYC).", "PBEsol relaxations and responses to fields and strains, for 1 phase, in our DFT code (96 atoms): 5,130 s on 16 vCPUs (Intel Xeon).", "the phases relaxed again in LDA, in our DFT code, with steps from PET-MAD (96 atoms): 29 s on 8 vCPUs (AMD EPYC).", "LDA relaxations and responses to fields and strains, for 1 phase, in our DFT code (96 atoms): 693 s on 16 vCPUs (AMD EPYC).", "HSE06 relaxations and responses to fields and strains, for 1 phase, in our DFT code (96 atoms): 5,271 s on 16 vCPUs (AMD EPYC)."]}